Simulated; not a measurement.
{"formula": "ZnAs2", "space_group": "P2_1/c", "property": "surface energy and band edges", "of": {"face": "(1 1 0)", "termination": "2 Zn, with As at 0.13 Å beneath it as cut"}, "method": {"name": "r²SCAN on a slab, with HSE06 for the band edges that are marked so", "program": "dft", "known_error": "In our tests on ten faces, ionisation energies were on average 0.4 eV off in HSE06 and 0.8 in r²SCAN, and up to 1.1 and 1.7 too low (MgO), and seven faces' affinities 0.3 and 0.4 eV off on average, and up to 0.9 and 1.2; the surface energy is untested."}, "notes": ["The cut breaks 6.3 Zn–As (2.45 to 2.47 Å) bonds per nm², for the two new faces together.", "The slab is bare and stoichiometric. A learned potential (PET-OMat) chose its cut and starting positions, from which r²SCAN relaxed it, with its middle held. A reconstruction may have been missed."], "values": {"surface_energy_J_per_m2": 0.45, "ionisation_energy_eV": 4.5, "electron_affinity_eV": 3.99, "ionisation_energy_hse06_eV": 4.7, "electron_affinity_hse06_eV": 3.78, "gap_at_face_eV": 0.52, "tensile_surface_stress_averaged_over_directions_N_per_m": 0.0, "outer_atoms_move_out_from_slab_middle_A": {"Zn": -0.49}}, "structure": {"cell": {"a": 9.274, "b": 7.69, "c": 8.015, "beta": 102.48}, "sites": [["Zn", "4e", 0.0817, 0.2493, 0.3946], ["Zn", "4e", 0.3888, 0.6002, 0.2232], ["As", "4e", 0.067, 0.7442, 0.8924], ["As", "4e", 0.2377, 0.5127, 0.4329], ["As", "4e", 0.2434, 0.5082, 0.9364], ["As", "4e", 0.3852, 0.5759, 0.7194]], "relaxed_in": "r²SCAN", "starting_structure": "a measured one from the Crystallography Open Database", "slab": {"atoms": 72, "thickness_A": 17.6, "surface_cell": {"a": 8.01, "b": 12.05, "gamma": 99.6}}}, "ground_state": {"method": "r²SCAN", "program": "dft", "energy_above_hull_meV_per_atom": 0, "magnetic_order": "none"}, "notes_on_the_results": {"notes": ["The remaining notes are on the crystal's structure and ground state.", "At its size, the gap in r²SCAN is typically 20 to 40% too narrow, by our tests, and can be under half the real one."]}, "run_times": {"this_property": ["The learned potential PET-OMat, first guess at the structure, which DFT may not use (24 atoms): 9 s on 4 vCPUs (AMD EPYC).", "The learned potential PET-OMat, screening and relaxations of candidate slabs, 4 runs: from 1.8 min (at most 128 atoms, 1 face) to 6.9 min (at most 128 atoms, 14 faces) on 16 vCPUs (AMD EPYC), summing to 13 min.", "r²SCAN relaxation in a fixed cell, 8 runs (cell with vacuum): from 26 s (48 atoms, 9 k-points, 4 steps) to 1.9 min (72 atoms, 9 k-points, 6 steps) on 16 vCPUs, summing to 7.5 min.", "r²SCAN single point, 15 runs: from 19 s (48 atoms, 6 k-points, cell with vacuum) to 2.3 min (72 atoms, 16 k-points, cell with vacuum) on 16 vCPUs (AMD EPYC), summing to 11 min.", "r²SCAN single point with band energies, 4 runs (72 atoms, cell with vacuum): from 1.9 min (16 k-points, bands at 16 k-points) to 3.1 min (16 k-points, bands at 14 k-points) on 16 vCPUs, summing to 9.5 min.", "r²SCAN single point with band energies, 2 runs (24 atoms, bands at 1 k-point): 19 s (30 k-points) and 23 s (36 k-points) on 4 vCPUs (AMD EPYC).", "HSE06 single point with band energies (24 atoms, 30 k-points, bands at 2 k-points): 48 s on 32 vCPUs (AMD EPYC).", "HSE06 single point, unfinished (48 atoms, 6 k-points, cell with vacuum): 6.0 h on 16 vCPUs (AMD EPYC).", "HSE06 single point, 3 runs (48 atoms, cell with vacuum): from 19 min (4 k-points) to 31 min (6 k-points) on 32 vCPUs (AMD EPYC), summing to 80 min.", "Together these used 150 vCPU-hours.", "These runs were for 4 cuts of its faces together."]}}